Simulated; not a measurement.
{"formula": "CdTe", "space_group": "F-43m", "property": "point defect", "of": {"defect": "I on Te's site"}, "method": {"name": "HSE06 supercell at one k-point, with the atoms relaxed from where r²SCAN+rVV10 left them after a search in PBEsol, and corrected for its size, with r²SCAN+rVV10's changes of energy in a larger supercell of 128 atoms", "program": "VASP 6.6.1, with our DFT code for the band gap and the permittivities, and pydefect 0.10.1 for the correction", "known_error": "Twenty donors' levels were 0.13 eV from measured ones on average, but the eight deeper than 0.1 eV were 0.3 off and the worst 1.2; those tests had no larger supercell and no relaxation in the hybrid."}, "notes": ["Charges from +1 to −1 were calculated, in a supercell of 54 atoms whose images lie 13.8 Å apart. There, at one mean-value k-point, away from Γ, VASP relaxed eight defect structures with PBEsol, and then, with r²SCAN+rVV10, the best at each charge that the defect held. A relaxation stops, often at its first step in the second functional, once it is predicted to gain under 4 meV more in the first or 8 meV in the second, and that gain is counted. One that runs out of steps may have up to 50 meV left. The size correction (after Kumagai and Oba) uses a static permittivity of 10.5.", "A DX centre isn't ruled out, since the search has missed that deep state of charge −1 in other such donors. Only the nearest neighbours are listed, so longer bonds may be left out.", "A shallow level's depth isn't the hybrid's own, since the model takes its mass and permittivity from the study in r²SCAN.", "The remaining notes are on the crystal's structure and ground state.", "Without spin–orbit coupling, a narrow gap in r²SCAN+rVV10 of a compound of Sb, Te, Hg or Tl can be too wide as well as too narrow.", "With spin–orbit coupling a gap in r²SCAN+rVV10 is usually too narrow, so it needn't be nearer the real one than the gap without."], "caution": "Some of these results are doubtful; see the notes after them.", "values": {"host_band_gap_eV": 1.57, "stable_charges": [1, 0], "transition_levels": [{"charges": "+1/0", "above_valence_band_eV": 1.56, "below_conduction_band_eV": 0.01, "kind": "shallow donor"}]}, "measured": ["Measured on CdTe (F-43m): defect level below the conduction band 14 meV (for I, donor, Te site, photoluminescence).", "Measured on CdTe (F-43m): defect level below the conduction band 14.8 meV (for I, donor, Te site, Hall effect)."], "structure": {"cell": {"a": 6.52}, "sites": [["Cd", "4a", 0, 0, 0], ["Te", "4c", 0.25, 0.25, 0.25]], "relaxed_in": "r²SCAN+rVV10", "starting_structure": "a measured one from the Crystallography Open Database"}, "ground_state": {"method": "r²SCAN+rVV10", "program": "our DFT code", "energy_above_hull_meV_per_atom": 0, "magnetic_order": "none"}, "notes_on_the_results": {"notes": ["VASP then relaxed the perfect cell and two of the defect's structures in HSE06, on the same lattice but without dispersion forces. The perfect cell's atoms hardly moved. The valence-band top is the perfect cell's highest level, moved by r²SCAN's step from its k-point to the true top, and the gap of 1.6 eV is HSE06's by our DFT code. These values leave out spin–orbit coupling, which narrows the ground state's gap by 0.26 eV.", "With r²SCAN+rVV10, VASP also relaxed the states that are stable or nearly so in a larger supercell, of 128 atoms whose images lie 18.4 Å apart, and corrected them likewise. That changed their energies by 0.00 eV at +1. HSE06 wasn't run in that cell, and its energies at those charges are given the same changes.", "As the Fermi level rises through the gap, the defect's charge goes from +1 to 0. (+1/0) is shallow: no deeper state of its electron was found, and a hydrogen-like model with a calculated band mass of 0.11 free-electron masses binds it by roughly 0.013 eV. No negative state was found to be stable in the gap.", "Counting from the valence-band top, the study from r²SCAN+rVV10's energies, in the same gap, has (+1/0) shallow, about 0.013 eV from the conduction-band bottom by a hydrogen-like model.", "At a charge of +1, it has 4 Cd at 3.02 to 3.10 Å, where Te had 4 Cd at 2.82 Å.", "In HSE06 some of the charge is in a band at a charge of 0, so that state is left out.", "The defect's own relaxation in HSE06 gained 0.00 eV at +1.", "These further numbers aren't settled. A state at a charge of 0 isn't counted, since some of the charge is in a band. If it is counted, then by HSE06's own states, at +1 and 0, (+1/0) lies 0.69 eV inside the conduction band. The energy of so spread an electron depends on the cell. At its one k-point, the perfect crystal's lowest empty level lies 0.95 eV above the conduction-band bottom, and the electron gains up to 0.07 eV by exchange with itself."]}, "run_times": {"this_property": ["Our DFT code, r²SCAN single point, 2 runs (2 atoms): 2 s (5×5×5 k-mesh) and 3 s (8×8×8 k-mesh) on 4 vCPUs (Intel Xeon 6975P-C).", "Our DFT code, r²SCAN single point with band energies, 3 runs (2 atoms): from 3 s (7×7×7 k-mesh, bands at 4 k-points) to 5 s (5×5×5 k-mesh, bands at 2 k-points) on 4 vCPUs, summing to 12 s.", "Our DFT code, HSE06 single point (2 atoms, 6×6×6 k-mesh): 4 s on 16 vCPUs (AMD EPYC).", "Our DFT code, r²SCAN DFPT Γ-point phonons, permittivity and Born charges with their ground state (2 atoms, 7×7×7 k-mesh, 10×10×10 k-mesh for the density and further k-points of its own for the field's response): 36 s on 4 vCPUs (AMD EPYC).", "pydefect, finite-size charge corrections, 9 runs: 2 s each on 4 vCPUs, summing to 18 s.", "Its runs, timed or not, include those on the perfect crystal, and the semilocal search for the defect's structures."]}}